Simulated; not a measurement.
{"step": "SiH2I2* → SiHI2* + H*", "covered_by": "I*, 8 in the cell, or 5.2 a nm²", "face": "NbSi₂(10-12)", "about": "Part of a network of reactions for the thermal atomic layer deposition of NbSi2 on itself. The slab was cut from the crystal at rev-vdW-DF2's lattice (a = 4.810, c = 6.607 Å), and is 7.6 Å thick, with its lowest 52% of atoms held and Si outermost. In rev-vdW-DF2 it had the lowest surface energy, by only 1 to 3%, of 24 endings of 6 low-index faces that aren't polar, each in its smallest cell, at chemical potentials midway between those of the film's equilibria with its two neighbouring solids. In rev-vdW-DF2's tests of this slab with Cl, CO and an adatom, a finer k-mesh than the energies' moved an energy of adsorption by up to 0.006 eV (0.5%), a wider cell (where the site was the same) by 0.01 eV (1.0%), and more held layers by 0.03 eV (2.5%), where the percentages are of those energies' mean size.", "method": "Plane-wave PAW DFT in our DFT code. rev-vdW-DF2 made the structures and vibrations, from starts that learned potentials proposed, and r²SCAN+rVV10, optB88-vdW and RPBE are single points on those structures. optB88-vdW is close kin to rev-vdW-DF2, so their agreement shows little. RPBE has no dispersion, so it binds large fragments too weakly, to the slab and to each other. A star marks what is adsorbed. Energies are electronic, with no zero-point energy unless they say so. PET-MAD ran with D3 dispersion. The slab is Nb27Si60, with its lowest 45 atoms held, in a cell of 1.53 nm² by 25 Å, with a dipole correction. Its k-mesh is 2×2 shifted for structures and 3×3 shifted for energies, which are extrapolated from a Gaussian smearing of 0.2 eV. Each energy had a search for lower electronic states. rev-vdW-DF2's also tested for a magnet, and the other methods have spin only where it found one. In a bond or a structure the slab's atoms are marked (s) and the layer's (l), and z is from the slab's highest atom under the layer alone. Atoms count as bonded within 1.22 times the sum of their covalent radii plus 0.1 Å, and hollows of different stacking aren't told apart. Wavenumbers are with the slab held still, so by the reduced mass the stretch of a bond to one of its atoms is too low, by up to about half where that atom is much the lighter. The layer is held still too, so the stretch of a heavy atom's bond to one of its light atoms can be several times too low. The layer's copies are spectators, and whatever the equation names is added to them. Every structure has that same count, which stay whole on the slab but are arranged anew, and its energy is taken against the layer alone, as its own search arranged it, which needn't be the lowest way. What is added can squeeze the spectators into the rest of a small cell, which can cost more than on a wide face at this coverage. Only a metal atom that is added, bare or in a complex, may bond to spectators, and not if one of its ligands is their like. Any other bond to one counts as another species, and so as another step. Whether such a layer would form, or last at a process's temperature, isn't tested here. Each reactant and product is at its lowest found, in a cell of its own with the whole layer. But SiH2I2* was sought by landing the free molecule, so a lower form may lie behind a barrier. A path may pass through such a form, and the values still count from the given one.", "the_layer_alone_in_rev-vdW-DF2": {"copies_by_their_bonds": {"I to 1 Nb and 1 Si": 6, "I to 1 Si": 2}}, "search": "The learned potential PET-MAD began 18 scans and 40 guesses with the bonds half made, tried tops in 112 further arrangements of the spectators, and refined the lowest. DFT tried 2 of its lowest paths, and a lower one may exist. Moves between sites, of the spectators too, are taken to be faster than the step.", "known_errors": ["Against 15 barriers of small molecules on Ru, Rh, Ir and NiAl, derived from measurements (three are those of functionals that match molecular beams, one of them RPBE), the mean absolute error was 0.41 eV (46% of the mean size) in rev-vdW-DF2, 0.50 (55%) in r²SCAN+rVV10, 0.35 (39%) in optB88-vdW and 0.16 (18%) in RPBE. On average rev-vdW-DF2 put the 7 from the gas 0.56 eV (77%) too low, the 5 splittings on the surface 0.29 eV (31%) too low and the 3 recombinations 0.28 eV (22%) too high. In rev-vdW-DF2, 29 differences between them of over 0.2 eV (0.87 on average) were 58% off, and 86% had the right sign. So rev-vdW-DF2 missed our pass mark (0.2 eV and 25%, with differences under 50% off and 85% right in sign). RPBE met it. Trends between faces are barely tested. No measured case had a halogen, a precursor or a large ligand, or was on Mo or a silicide.", "That check is of clean faces. Among spectators only two values were checked, water's binding among O on Ru and CO's barrier to burning among O on Rh (with 0.44 of a layer, against the measured 0.5), and the mean absolute error was 0.18 eV (20% of the mean size) in rev-vdW-DF2, 0.33 (37%) in r²SCAN+rVV10, 0.18 (21%) in optB88-vdW and 0.27 (30%) in RPBE. These are too few for a pass.", "A lower arrangement may exist. A fragment that is no step's reactant has seldom had such a start.", "Of 161 random states and tops on covered faces, a search twice as long from another seed found one lower by over 0.1 eV for 29 (18%), by 1.12 eV at most, and only a higher one for 25. It found one for 1 of the 2 that had none.", "In 14 random cases with no spin in the narrower cells, VASP's r²SCAN+rVV10 gave the saddles' heights over their two ends within 0.008 eV of this program's on average (1.0% of their mean size), and 0.04 eV at worst."], "outcome": "The top is a saddle that was converged on DFT's forces, with a negative curvature along its mode. DFT relaxations from its two sides gave the structures before and after it. Those could stop at 0.05 eV/Å, so either may be a shelf and no true minimum.", "top_above_the_reactants_eV": {"covered": {"rev-vdW-DF2": 0.69, "r²SCAN+rVV10": 0.76, "optB88-vdW": 0.76, "RPBE": 0.96, "range": "0.27 eV, 34% of their mean size (0.07 eV without RPBE)"}}, "top_above_the_free_molecule_eV": {"covered": {"rev-vdW-DF2": -0.02, "r²SCAN+rVV10": 0.04, "optB88-vdW": -0.07, "RPBE": 1.38, "range": "1.45 eV, 384% of their mean size (0.11 eV without RPBE)", "signs": "differ"}}, "top_above_the_products_eV": {"covered": {"rev-vdW-DF2": 0.86, "r²SCAN+rVV10": 0.93, "optB88-vdW": 0.92, "RPBE": 0.88, "range": "0.07 eV, 8% of their mean size (0.07 eV without RPBE)"}}, "reaction_energy_eV": {"covered": {"rev-vdW-DF2": -0.17, "r²SCAN+rVV10": -0.17, "optB88-vdW": -0.16, "RPBE": 0.08, "range": "0.25 eV, 172% of their mean size (0.01 eV without RPBE)", "signs": "differ, but only by RPBE's"}, "clean": {"rev-vdW-DF2": -0.19, "r²SCAN+rVV10": -0.16, "optB88-vdW": -0.18, "RPBE": -0.23}}, "rates": {"about": "By transition-state theory, at kT/h over the highest in free energy of the top and the two sides, with no tunnelling, diffusion or count of equivalent paths. Where two fragments meet, a constant is per site, and is to be multiplied by both coverages. The adsorbate's atoms vibrate harmonically on a rigid slab, with imaginary modes and those under 50 cm⁻¹ raised to that, which understates the entropy of what is loosely bound. They leave out the layer's own vibrations and the entropy of its arrangements.", "°C": [200, 300, 400], "forward": {"rev-vdW-DF2_zero_point_change_to_the_top_eV": -0.07, "rev-vdW-DF2_prefactor_over_the_top_at_300_°C_per_s": "1.3e+12", "log10_rate_constant_per_s": {"rev-vdW-DF2": [5.5, 6.7, 7.5], "r²SCAN+rVV10": [4.7, 6.0, 6.9], "optB88-vdW": [4.7, 6.0, 6.9], "RPBE": [2.5, 4.2, 5.4], "range": [3.0, 2.5, 2.1], "range_without_RPBE": [0.8, 0.7, 0.6]}}, "backward": {"rev-vdW-DF2_zero_point_change_to_the_top_eV": -0.04, "rev-vdW-DF2_prefactor_over_the_top_at_300_°C_per_s": "3.0e+12", "log10_rate_constant_per_s": {"rev-vdW-DF2": [3.7, 5.3, 6.4], "r²SCAN+rVV10": [3.0, 4.7, 5.9], "optB88-vdW": [3.0, 4.7, 5.9], "RPBE": [3.4, 5.0, 6.2], "range": [0.7, 0.6, 0.5], "range_without_RPBE": [0.7, 0.6, 0.5]}}, "from_the_gas": {"about": "Of an ideal gas that is trapped at every collision, and then either leaves or takes this step, on 15 sites a nm². It assumes a free way to where the path begins, which may be a ready hole in the layer, so the real chance may be orders of magnitude lower.", "collisions_per_site_and_s_at_10_Pa": [4800.0, 4400.0, 4000.0], "log10_chance_per_collision_if_the_way_in_is_free": {"rev-vdW-DF2": [-4.6, -4.5, -4.4], "r²SCAN+rVV10": [-5.3, -5.1, -4.9], "optB88-vdW": [-4.1, -4.1, -4.1], "RPBE": [-19.5, -16.9, -14.9], "range": [15.4, 12.8, 10.8], "range_without_RPBE": [1.2, 1.0, 0.8]}}}, "in_rev-vdW-DF2": {"apart": {"SiH2I2*": "no bond to the slab", "H*": "H to 1 Si", "SiHI2*": "Si to 1 Si"}, "along_the_path": {"before": {"eV_against_the_top_on_the_structures_mesh": -0.65, "parting_Si2–H3_Å": 1.49, "bonded": "no bond to the slab"}, "top": {"eV_against_the_top_on_the_structures_mesh": 0.0, "parting_Si2–H3_Å": 1.58, "bonded": "Si to 1 Si"}, "after": {"eV_against_the_top_on_the_structures_mesh": -0.26, "parting_Si2–H3_Å": 2.63, "bonded": "Si to 1 Si; H to 1 Si"}}, "at_the_top": {"bonds_to_the_slab_Å": {"Si2–Si(s)": [2.56]}, "own_bonds_Å": {"I1–Si2": 2.53, "Si2–H3": 1.58, "Si2–H4": 1.49, "Si2–I5": 2.6}, "bader_charge_e": -0.25, "bader_charges_e": {"I1": -0.47, "Si2": 1.75, "H3": -0.54, "H4": -0.64, "I5": -0.36}, "work_function_eV": {"the_layer_alone": 4.75, "with_it": 5.09}, "wavenumbers_cm-1": "85i 16 33 43 67 93 150 203 283 418 625 657 790 1502 2156", "to_the_nearest_spectators_Å": ["I5–I(l) 3.65", "Si2–I(l) 3.87", "I1–I(l) 3.90"], "structure_Å": "I1 0.00 0.00 4.42; Si2 0.93 0.53 2.13; H3 -0.18 -0.20 1.26; H4 2.13 -0.34 1.99; I5 2.04 2.78 2.80; Si(s) 0.93 1.84 -0.08; I(l) 4.74 5.21 2.47; I(l) -2.18 2.83 1.84; I(l) -2.03 -2.63 2.37"}}, "notes": ["On the clean face's lowest proposed path DFT found no saddle, as it only falls towards the products, so there is no top to compare.", "SiH2I2* is bound differently on the clean face (I to 2 Nb and 1 Si; Si to 1 Si; I to 1 Nb), so the two faces' values are of unlike states.", "In RPBE the reactant lies above the free molecule at this structure, so barriers and rates from that state mean little there."], "doubts": ["The barrier to getting through the layer from the gas has no estimate here, and may be what limits this step.", "Some of these results are doubtful; see the notes after them."], "notes_on_the_results": {"doubts": ["SiH2I2*, with the layer, moves an atom of the slab by about 0.77 Å, so it doesn't simply lie on the face as that was cut.", "In rev-vdW-DF2 3 of 5 starts of SiH2I2* on the clean face didn't stay as they were. The lowest of those became SiHI* + H* + I*, 0.62 eV below the given state, which may be short-lived.", "On PET-MAD 29 of 112 starts of SiH2I2* on the clean face broke up, so it may split as it lands. Its state is only the lowest that stayed whole.", "SiHI2*, with the layer, moves an atom of the slab by about 0.86 Å, so it doesn't simply lie on the face as that was cut.", "In rev-vdW-DF2 2 of 5 starts of SiHI2* on the clean face didn't stay as they were. The lowest of those became SiHI* + I*, 0.64 eV below the given state, which may be short-lived.", "The top, with the layer, moves an atom of the slab by about 0.83 Å, so it doesn't simply lie on the face as that was cut."]}, "run_times": ["a search for a fragment's layers with the learned potential PET-MAD (103 atoms): 1,825 s on 16 vCPUs (AMD EPYC).", "anneals by molecular dynamics, and relaxations with a learned potential, and not DFT (95 atoms): 102 s on one shared H100.", "relaxations with a learned potential, and not DFT (95 atoms): 1 s on one shared H100.", "rev-vdW-DF2 relaxation of a slab in our DFT code, 5 runs (95 atoms): 98 to 231 s each on 16 vCPUs (AMD EPYC, Intel Xeon).", "rev-vdW-DF2 single point on a slab in our DFT code, with a search for lower electronic states, 3 runs (95 to 100 atoms): 25 to 369 s each on 16 vCPUs (AMD EPYC, Intel Xeon).", "a search for a fragment's poses with the learned potential PET-MAD (92 atoms): 843 s on 16 vCPUs (AMD EPYC).", "a search for a step's saddles with the learned potential PET-MAD, 2 runs (92 to 100 atoms): 1,039 to 2,057 s each on 16 vCPUs (AMD EPYC, Intel Xeon).", "a search for a fragment's poses among spectators with the learned potential PET-MAD (100 atoms): 416 s on 16 vCPUs (AMD EPYC).", "rev-vdW-DF2 search for a saddle and its ends in our DFT code, with the learned potential PET-MAD choosing the steps (100 atoms): 4,032 s on 16 vCPUs (Intel Xeon).", "r²SCAN+rVV10 single point on a slab in our DFT code, with a search for lower electronic states, 2 runs (95 to 100 atoms): 170 to 215 s each on 16 vCPUs (AMD EPYC).", "optB88-vdW single point on a slab in our DFT code, with a search for lower electronic states, 2 runs (95 to 100 atoms): 76 to 82 s each on 16 vCPUs (AMD EPYC, Intel Xeon).", "RPBE single point on a slab in our DFT code, with a search for lower electronic states, 2 runs (95 to 100 atoms): 53 to 66 s each on 16 vCPUs (AMD EPYC, Intel Xeon).", "rev-vdW-DF2 force constants of an adsorbate by finite differences in our DFT code (100 atoms): 1,280 s on 16 vCPUs (Intel Xeon)."]}